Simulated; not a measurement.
{"formula": "Tl3Mn2SnCl9", "space_group": "P-3m1", "property": "Mössbauer parameters", "of": {"nucleus": "119Sn"}, "method": {"name": "r²SCAN+rVV10", "program": "dft", "known_error": "In our tests its isomer shifts missed 27 measured ones by 0.12 mm/s on average, and its splittings were typically a quarter off, and too large for tin(II)."}, "notes": ["The parameters are for atoms at rest. Velocities are for the γ ray of 23.87 keV. They are calculated without the U, on the structure and in the magnetic order that r²SCAN+U+rVV10 gave. The splitting has the sign of eQVzz, for the excited level's tabulated quadrupole moment Q of −132 mb (Stone, IAEA, INDC(NDS)-0833, 2021).", "The hyperfine field rests on the calculated magnetic order, leaves out its orbital and dipolar parts, and isn't given as a value. At Sb in Pd₂MnSb it was 15% too large (Phys. Rev. C 13, OSTI 7362589).", "The isomer shift is against CaSnO₃ or SnO₂, from the density at the nucleus by a straight line that is fitted to the measured shifts of 27 sites. How well it ranks similar crystals hasn't been tested.", "Spin–orbit coupling is left out, which can move the gradients at and beside Tl and Sn. In our tests it moved some heavy elements' by next to nothing, and Bi's in Bi₂Se₃ by over half.", "The gradients are those of the magnetic state, whose order, uneven filling of the orbitals or slight distortion can give a site a gradient or an asymmetry that the structure's symmetry forbids.", "The remaining notes are on the crystal's structure and ground state.", "In our tests on five chlorides and bromides, the gap in r²SCAN with a U was up to 1.5 eV too narrow.", "With spin–orbit coupling a gap in r²SCAN+U+rVV10 is usually too narrow, so it needn't be nearer the real one than the gap without.", "r²SCAN+U+rVV10 can choose the wrong magnetic order, or give one to a crystal that really has none."], "values": {"sites": {"Sn": {"isomer_shift_mm_per_s": 4.33, "quadrupole_splitting_mm_per_s": 0.23, "Vzz_1e21_V_per_m2": -2.72, "asymmetry": 0, "Vzz_axis": "along c", "contact_hyperfine_field_T": null}}}, "structure": {"cell": {"a": 7.182, "c": 9.24}, "sites": [["Tl", "1a", 0, 0, 0], ["Tl", "2d", "1/3", "2/3", 0.2843], ["Mn", "2d", "1/3", "2/3", 0.8406], ["Sn", "1b", 0, 0, 0.5], ["Cl", "3e", 0.5, 0, 0], ["Cl", "6i", 0.1695, 0.8305, 0.6915]], "relaxed_in": "r²SCAN+U+rVV10 (U = 1.7 eV on Mn)", "starting_structure": "a calculated one from the Alexandria database"}, "ground_state": {"method": "r²SCAN+U+rVV10", "program": "dft", "energy_above_hull_meV_per_atom": 52, "magnetic_order": "antiferromagnetic"}, "notes_on_the_results": {"notes": ["At Sn the calculation gives a contact hyperfine field of zero.", "By Löwdin's projections, Sn's valence shell holds 1.93 s and 1.33 p electrons, of which the p orbital along the axis of Vzz holds 0.47 electrons, and the two across it 0.43 each on average. These counts move charge from anions to cations, so they compare only between sites with like neighbours, and to about 0.03 electron. In our tests an imbalance of under 0.2 electron followed the gradient poorly. In a few test crystals an s electron was worth about +3.6 mm/s of shift, and a p electron −0.4."]}, "run_times": {"this_property": ["r²SCAN+rVV10 single point (15 atoms, 36 k-points, spin-polarised): 17 s on 4 vCPUs (Intel Xeon).", "r²SCAN+rVV10 single point (15 atoms, 108 k-points, spin-polarised): 16 s on 16 vCPUs (Intel Xeon).", "r²SCAN+rVV10 single point with electric field gradients (15 atoms, 108 k-points, spin-polarised): 17 s on 16 vCPUs (AMD EPYC).", "r²SCAN+rVV10 single point (15 atoms, 108 k-points, spin-polarised): 19 s on 16 vCPUs (AMD EPYC).", "Together these used 15 vCPU-minutes."]}}